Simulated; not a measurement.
{"formula": "La2Cu2O2TeS", "space_group": "P4mm", "property": "point defect", "of": {"defect": "N on S's site"}, "method": {"name": "HSE06 supercell at one k-point, with the atoms held where r²SCAN left them after a search in PBEsol, and corrected for its size", "program": "VASP 6.6.1, with our DFT code for the band gap and the permittivities, and pydefect 0.10.1 for the correction", "known_error": "Only two deep acceptors' levels were checked, which were 0.06 and 0.13 eV deeper than measured; it binds localised holes less deeply than our study in r²SCAN, by up to 2 eV in the widest gaps."}, "notes": ["Charges from +1 to −1 were calculated, in a supercell of 64 atoms whose images lie 11.5 Å apart. There, at one mean-value k-point, away from Γ, VASP relaxed eight defect structures with PBEsol, and then, with r²SCAN, the best at each charge that the defect held. A relaxation stops, often at its first step in the second functional, once it is predicted to gain under 4 meV more in the first or 8 meV in the second, and that gain is counted. One that runs out of steps may have up to 50 meV left. The size correction (after Kumagai and Oba) uses a static permittivity of 17 to 23 by axis.", "Only the nearest neighbours are listed, so longer bonds may be left out.", "The remaining notes are on the crystal's structure and ground state.", "r²SCAN puts Cu's and Ag's filled d levels too high, so such a compound's gap is typically 0.6 to 1.1 eV too narrow, and can close.", "With spin–orbit coupling a gap in r²SCAN is usually too narrow, so it needn't be nearer the real one than the gap without."], "caution": "Some of these results are doubtful; see the notes after them.", "values": {"host_band_gap_eV": 2.3, "stable_charges": [0, -1], "further_charges_may_be_stable": true, "transition_levels": [{"charges": "0/-1", "above_valence_band_eV": 0.43, "below_conduction_band_eV": 1.88}]}, "structure": {"cell": {"a": 4.075, "c": 9.011}, "sites": [["La", "1a", 0, 0, 0], ["La", "1b", 0.5, 0.5, 0.2725], ["Cu", "2c", 0.5, 0, 0.6798], ["O", "2c", 0.5, 0, 0.1371], ["Te", "1a", 0, 0, 0.488], ["S", "1b", 0.5, 0.5, 0.8194]], "relaxed_in": "r²SCAN", "starting_structure": "a calculated one from the Open Quantum Materials Database"}, "ground_state": {"method": "r²SCAN", "program": "our DFT code", "energy_above_hull_meV_per_atom": 25, "magnetic_order": "none"}, "notes_on_the_results": {"notes": ["VASP then ran HSE06 on three of the defect's structures and on the perfect cell, with the atoms held. Those are the states that were stable in r²SCAN or might become so, and the hybrid hasn't tested any other charge. The valence-band top is the perfect cell's highest level, moved by r²SCAN's step from its k-point to the true top, and the gap of 2.3 eV is HSE06's by our DFT code. These values leave out spin–orbit coupling, which narrows the ground state's gap by 0.13 eV.", "As the Fermi level rises through the gap, the defect's charge goes from 0 to −1. (0/−1) lies 0.43 eV above the valence-band top and 1.88 eV below the conduction-band bottom. No positive state was found to be stable in the gap (but no starting structure put a second hole into the first one's distortion).", "Counting from the valence-band top, the study from r²SCAN's energies, in the same gap, has (0/−1) at 0.41 eV. That study's energy at a charge of 0 isn't plain r²SCAN's, whose self-interaction tends to spread a carrier. The trapped hole's energy is taken from its orbital, as calculated in the same structure without that carrier.", "At a charge of −1, it has 4 Cu at 2.03 to 2.06 Å and 4 La at 3.24 Å, where S had 4 Cu at 2.39 Å and 4 La at 3.31 Å. At a charge of 0, with one unpaired electron and 48% of the atoms' spin on one N, it has 4 Cu at 1.96 Å and 2 La at 3.50 Å, where S had 4 Cu at 2.39 Å and 4 La at 3.31 Å (of which 2 La are now 3.53 Å away), and lies 0.4 Å off the site.", "With self-interaction taken out, the study in r²SCAN traps a hole 0.41 eV from the valence-band top, at a charge of 0. Methods can differ by half an eV or more on such a carrier, even on one structure.", "Much of the conduction-band bottom lies on La, whose 4f levels r²SCAN misplaces, so the defect's levels are less sure than usual."]}, "run_times": {"this_property": ["Our DFT code, r²SCAN single point (8 atoms, 64 k-points): 10 s on 4 vCPUs (AMD EPYC).", "Our DFT code, HSE06 single point with band energies (8 atoms, 64 k-points, bands at 1 k-point): 45 s on 16 vCPUs (AMD EPYC).", "Our DFT code, r²SCAN single point with band energies (8 atoms, 128 k-points, bands at 4 k-points): 12 s on 4 vCPUs (AMD EPYC).", "Our DFT code, r²SCAN DFPT Γ-point phonons, permittivity and Born charges with their ground state (8 atoms, 100 k-points, 324-point k-mesh for the density and further k-points of its own for the field's response): 37 s on 16 vCPUs (AMD EPYC).", "pydefect, finite-size charge corrections, 12 runs: 2 to 3 s each on 4 vCPUs, summing to 28 s.", "Its runs, timed or not, include those on the perfect crystal, and the semilocal search for the defect's structures."]}}